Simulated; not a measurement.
{"property": "migration barrier of a dopant or an impurity", "host": "Au", "host_structure": "fcc", "guest": "Mo", "defect": "Mo on a site of Au, paired with a vacancy of Au", "definition": "The highest point of the lowest path that was found on which the guest can travel without end in at least one direction, counted from the defect's lowest form (a form is a relaxed local minimum). As for diffusion in equilibrium, the path needn't pass through that form, though a guest that starts there has to get out of it first. Only paths on which the vacancy stays within 4.2 Å of the guest's site count, so the path has any way that the vacancy needs round the guest as well as their exchange. It leaves out the energy to form the vacancy.", "method": "Plane-wave PAW DFT in our DFT code, on the host's r²SCAN lattice, with the supercell fixed and all atoms free. Forms were relaxed from many starts and joined by climbing-image elastic bands, in r²SCAN at 420 eV, in 108 sites with 2×2×2 k-points. In all it took 8 relaxations and 7 bands in r²SCAN. r²SCAN's barrier is from single points on the deciding structures, at 520 eV with 4×4×4 k-points. The moments were free, from one start in which none was reversed. There is no zero-point, thermal, spin–orbit or added dispersion term.", "known_errors": "r²SCAN missed 10 measured activation energies of solutes in Cu and Al by 0.23 eV on average (at worst 0.56 too low). No other host was checked. The search can miss a lower form or path. A second one, with other random starts and twice the effort, moved 3 of 97 barriers by over 0.1 eV. VASP, on the same structures, came within 0.02 eV of 18 r²SCAN barriers of closed-shell defects in hosts with a gap, on average, and 0.11 at worst.", "migration_barrier_eV": {"r2SCAN": 1.16}, "r2SCAN_barrier_is_for_travel": "in all three dimensions", "highest_hop_in_which_the_guest_moves": {"top_over_the_lowest_form_eV": {"r2SCAN": 1.16}, "top_over_its_own_lower_end_in_r2SCAN_as_relaxed_eV": 0.99}, "diffusion_by_thermal_vacancies": {"about": "The activation energy is the formation energy, less the binding (positive if they attract), plus the migration barrier, all in r²SCAN.", "r2SCAN_vacancy_formation_eV": 0.46, "r2SCAN_binding_of_the_lowest_pair_eV": 0.07, "r2SCAN_activation_energy_eV": 1.55}, "directions": {"about": "These are r²SCAN's as relaxed, and those by extent count from form A. Directions and planes are in the conventional cell, and stand for their equivalents, which together may span more dimensions than one path does. All but the lowest had a lighter search, and so are upper bounds.", "r2SCAN_barriers_by_extent_of_travel_eV": {"in all three dimensions": 1.21}}, "path": {"about": "Structures and energies here are r²SCAN's as relaxed, before the final single points, and energies count from form A. A letter stands for all of a form's copies by symmetry, and a hop may be taken either way. Up to five of the lowest forms are listed, with those on the path. Other atoms than those named may lie well off their sites.", "forms": {"A": {"r2SCAN_energy_eV": 0.0, "is": "Mo on a site of Au, with a site of Au empty 4.1 Å from its own. Nearest to the guest are 12 Au at 2.87 to 2.90 Å."}, "B": {"r2SCAN_energy_eV": 0.22, "is": "Mo on a site of Au, with a site of Au empty 2.9 Å from its own. Nearest to the guest are 11 Au at 2.84 to 2.90 Å."}}, "hops": [{"hop": 1, "between": ["B", "A"], "largest_moves": "Au by 2.8 Å", "r2SCAN_energies_along_it_eV": [0.22, 0.32, 0.5, 0.59, 0.52, 0.36, 0.12, 0.0]}, {"hop": 2, "between": ["B", "B"], "largest_moves": "Mo by 2.9 Å", "r2SCAN_energies_along_it_eV": [0.22, 0.38, 0.97, 1.21, 1.05, 0.66, 0.32, 0.22], "is_the_highest": true}], "a_sequence_of_hops_that_repeats": [1, 2, 1], "at_the_highest_saddle": "Nearest to the guest are 4 Au at 2.71 Å and 4 Au at 3.05 Å."}, "r2SCAN_as_relaxed_by_sites_in_the_supercell_eV": {"108": 1.21}, "structures": {"about": "The cells are the host's r²SCAN ones. The atoms are those within 4.5 Å of the guest, in Å from it, as r²SCAN relaxed them. The saddle needn't lie beside the lowest form.", "space_group": "Fm-3m (225)", "conventional_cell_ang": [[4.125, 0.0, 0.0], [0.0, 4.125, 0.0], [0.0, 0.0, 4.125]], "supercell_ang": [[0.0, 0.0, 12.374], [12.374, 0.0, 0.0], [0.0, 12.374, 0.0]], "lowest_form": ["Mo 0.00 0.00 0.00", "Au -2.06 -2.00 0.00", "Au -2.06 0.00 2.01", "Au -2.06 2.00 0.00", "Au -2.06 0.00 -2.01", "Au 0.01 -2.04 -2.04", "Au 0.01 2.04 2.04", "Au 0.01 -2.04 2.04", "Au 0.01 2.04 -2.04", "Au 2.06 0.00 2.04", "Au 2.06 -2.04 0.00", "Au 2.06 0.00 -2.04", "Au 2.06 2.04 0.00", "Au 0.03 -4.16 0.00", "Au 0.03 0.00 -4.16", "Au 0.03 4.16 0.00", "Au 0.03 0.00 4.16", "Au 4.20 0.00 0.00"], "highest_saddle": ["Mo 0.00 0.00 0.00", "Au 1.05 -1.05 2.27", "Au -1.05 1.05 2.27", "Au 1.05 -1.05 -2.27", "Au -1.05 1.05 -2.27", "Au -0.91 2.91 0.00", "Au -2.91 0.91 0.00", "Au 2.91 -0.91 0.00", "Au 0.91 -2.91 0.00", "Au 1.02 3.03 2.05", "Au 3.03 1.02 2.05", "Au 1.02 3.03 -2.05", "Au -3.03 -1.02 2.05", "Au -1.02 -3.03 2.05", "Au 3.03 1.02 -2.05", "Au -3.03 -1.02 -2.05", "Au -1.02 -3.03 -2.05", "Au 3.02 3.02 0.00", "Au -3.02 -3.02 0.00", "Au 1.05 1.05 4.21", "Au -1.05 -1.05 4.21", "Au 1.05 1.05 -4.22", "Au -1.05 -1.05 -4.22"]}, "warnings_in_any_run_including_those_set_aside": {"cutoff_below_recommended": "The cutoff of 420 eV is below the recommended 500 eV."}, "run_times": ["a stretch of the search, which is many r²SCAN relaxations and elastic bands, in our DFT code (107 atoms): 7,034 s on 32 vCPUs (AMD EPYC).", "r²SCAN single point, at the higher cutoff and on the finer mesh, in our DFT code, 5 runs (107 atoms): 721 to 1,435 s each on 32 vCPUs (AMD EPYC, Intel Xeon).", "r²SCAN relaxation and single point of a cell without the pair, in our DFT code, 2 runs (107 to 108 atoms): 552 to 667 s each on 16 vCPUs (AMD EPYC).", "r²SCAN relaxation and single point of a cell without the pair, in our DFT code, 2 runs (108 atoms): 885 to 1,595 s each on 32 vCPUs (AMD EPYC, Intel Xeon)."]}